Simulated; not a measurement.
{"formula": "CdAu2F12", "space_group": "C2/c", "property": "band gap under pressure", "method": {"name": "r²SCAN, from cells of slightly less and more volume with the shape and atoms relaxed, at 0 K", "program": "dft", "known_error": "In our tests of r²SCAN on nine mostly stiff crystals without moments, the gap's dE/d ln V was on average 1.0 eV from the measured one and its dE/dP 7 meV per GPa, though a soft crystal's error per GPa can be many times that."}, "notes": ["The slopes leave out spin–orbit coupling, which can change them.", "The remaining notes are on the crystal's structure and ground state.", "In our tests on compounds of Rh, Ir, Pd, Pt or Au with oxygen or a halogen, the gap in r²SCAN was typically 30 to 50% narrower than HSE06's, which may itself be too wide."], "caution": "Some of these results are doubtful; see the notes after them.", "values": {"gap_slope_with_pressure_meV_per_GPa": null, "gap_slope_with_log_volume_eV": null, "least_direct_gap_slope_with_log_volume_eV": null, "hydrostatic_bulk_modulus_GPa": null}, "structure": {"cell": {"a": 11.291, "b": 8.792, "c": 10.025, "beta": 118.31}, "sites": [["Cd", "4e", 0, 0.1835, 0.25], ["Au", "8f", 0.2509, 0.4988, 0.8679], ["F", "8f", 0.1359, 0.3497, 0.2232], ["F", "8f", 0.1335, 0.0088, 0.2265], ["F", "8f", 0.1354, 0.146, 0.9907], ["F", "8f", 0.1376, 0.4873, 0.4578], ["F", "8f", 0.1372, 0.1601, 0.4984], ["F", "8f", 0.1417, 0.3449, 0.7372]], "relaxed_in": "r²SCAN", "starting_structure": "a measured one from the Crystallography Open Database"}, "ground_state": {"method": "r²SCAN", "program": "dft", "energy_above_hull_meV_per_atom": 0, "band_gap_eV": 2.55, "band_gap_with_spin_orbit_eV": 2.51, "magnetic_order": "none"}, "notes_on_the_results": {"notes": ["Under pressure the cell shears or folds, by up to 6.5%, so no slope is given.", "Its elastic constants didn't settle whether the structure is mechanically stable, and these results are for it with its symmetry kept.", "The remaining notes are on the crystal's structure and ground state.", "Started from a learned potential's guess instead, DFT relaxes the crystal into another form, with space group C2/c and 14.19 Å³ per atom, which is 4 meV per atom lower."]}, "run_times": {"this_property": ["r²SCAN relaxation in a fixed cell, 7 runs (30 atoms, 100 k-points): from 35 s (4 steps) to 86 s (8 steps) on 16 vCPUs (AMD EPYC), summing to 6.2 min."]}}